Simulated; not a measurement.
{"formula": "CeCu2Cl6", "space_group": "R3", "property": "band gap", "method": {"name": "HSE06, without phonons or spin–orbit coupling, but for the values that name the coupling", "program": "dft", "known_error": "In our three tests on gaps that end in an empty f level, HSE06 without spin–orbit coupling lay 0 to 1.1 eV above the measured optical gap."}, "notes": ["HSE06's band edges were sought on its k-mesh, at points where the ground state's bands lie at or near their edges, and where its own levels pointed to a narrower gap. So a place that symmetry doesn't fix is usually taken from those bands, and is only rough.", "The change that spin–orbit coupling makes to the gap is from HSE06 made self-consistent with it.", "Coordinates of k are in the reciprocal axes of the conventional cell.", "The remaining notes are on the crystal's structure and ground state.", "r²SCAN binds monovalent Cu in halides too weakly against divalent Cu and the metal, by 0.3 to 0.5 eV for each Cu atom in our tests against measurement. So it makes the real CuCl, CuBr and CuI unstable, and halides with less Cu too stable."], "values": {"band_gap_eV": 1.72, "gap_type": "indirect", "valence_top_at": "near k = (0, 0, 0.67)", "conduction_bottom_at": "zone-boundary point k = (0.5, 0, 0.5)", "least_direct_gap_eV": 1.75, "least_direct_gap_at": "near k = (0, 0, 1)", "band_gap_with_spin_orbit_eV": 1.52, "gap_type_with_spin_orbit": "indirect, but nearly direct", "least_direct_gap_with_spin_orbit_eV": 1.54}, "structure": {"cell": {"a": 6.46, "c": 18.313}, "sites": [["Ce", "3a", 0, 0, 0], ["Cu", "3a", 0, 0, 0.2597], ["Cu", "3a", 0, 0, 0.4106], ["Cl", "9b", -0.0117, 0.3302, 0.9159], ["Cl", "9b", 0.0068, 0.6753, 0.7534]], "relaxed_in": "r²SCAN+rVV10", "starting_structure": "a calculated one from the Alexandria database"}, "ground_state": {"method": "r²SCAN+rVV10", "program": "dft", "energy_above_hull_meV_per_atom": 84, "band_gap_eV": 0.61, "magnetic_order": "none"}, "run_times": {"this_property": ["HSE06 single point with band energies (9 atoms, 81 k-points, bands at 4 k-points): 2.1 min on 16 vCPUs (Intel Xeon).", "r²SCAN+SOC single point with band energies (9 atoms, 4×4×4 k-mesh, with a search for the band edges over many further k-points): 13 s on 16 vCPUs (Intel Xeon).", "HSE06+SOC single point with band energies (9 atoms, 81 k-points, bands at 4 k-points): 9.6 min on 32 vCPUs (Intel Xeon).", "r²SCAN single point, 2 runs (9 atoms): 10 s (50 k-points) and 41 s (200 k-points) on 4 vCPUs (Intel Xeon).", "r²SCAN single point with band energies (9 atoms, 100 k-points, bands at 113 k-points): 20 s on 16 vCPUs (Intel Xeon).", "r²SCAN single point with band energies (9 atoms, 100 k-points, bands at 18 k-points): 20 s on 4 vCPUs (Intel Xeon).", "Together these used 5.9 vCPU-hours."]}}